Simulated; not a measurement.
{"formula": "Hf4Zr2Ga3N3", "space_group": "C2/c", "property": "Bader charges", "method": {"name": "r²SCAN, with Bader's analysis of the density", "program": "our DFT code", "known_error": "In our tests on over 100 crystals, our DFT code's and VASP's mean charges of an element differed by 0.01 e in the median, and by about 0.3 e at most, in perchlorates, where our DFT code's match a calculation with all the electrons."}, "notes": ["A Bader charge is not an oxidation state: in a salt it's usually smaller, and in an alloy it also counts how the atoms share the space.", "Our own script averages the atoms' charges, and gives any maximum of the density on a bond between two like atoms of a non-metal or metalloid to those atoms.", "Electrons between the atoms, as in an electride, count as an atom's unless the density has a maximum there.", "The values leave out spin–orbit coupling."], "structure": {"cell": {"a": 9.679, "b": 5.59, "c": 14.216, "beta": 103.12}, "sites": [["Hf", "8f", 0.1131, 0.0857, 0.0895], ["Hf", "8f", 0.2214, 0.0823, 0.4105], ["Zr", "8f", 0.0508, 0.4174, 0.9051], ["Ga", "4e", 0, 0.9376, 0.25], ["Ga", "8f", 0.1772, 0.4062, 0.2506], ["N", "4c", 0.25, 0.25, 0], ["N", "8f", 0.0848, 0.2458, 0.5]], "relaxed_in": "r²SCAN", "starting_structure": "a calculated one from the Open Quantum Materials Database"}, "values": {"mean_charges_e": {"Hf": 1.57, "Zr": 1.53, "Ga": -1.13, "N": -1.99}, "mean_basin_volumes_Å3": {"Hf": 13.8, "Zr": 14.2, "Ga": 22.5, "N": 12.0}}, "ground_state": {"method": "r²SCAN", "program": "our DFT code", "energy_above_hull_meV_per_atom": 64, "magnetic_order": "none"}, "run_times": {"this_property": ["Our DFT code, r²SCAN single point with Bader charges (24 atoms, 243 k-points): 72 s on 16 vCPUs (Intel Xeon)."]}}